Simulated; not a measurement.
{"material": "amorphous Cu₅₉Zr₄₁", "family": "amorphous metals", "design": {"base": "Zr", "second": "Cu", "second_percent": 59, "third": null, "third_percent": 0, "fourth": null, "fourth_percent": 0}, "nominal_atomic_percent": {"Cu": 59.0, "Zr": 41.0}, "method": "One cell of this glass, which learned potentials quenched from the melt and DFT then relaxed. One cell's values scatter about the glass's. So fast a quench leaves more disorder than a real glass has, and the composition may really crystallise or unmix. VASP then calculated the cells in r²SCAN at one k-point, without spin. A cell counts as relaxed if no force is over 0.15 eV/Å. For the moduli, our DFT code relaxed the atoms of this cell further, to a tolerance of 0.01 eV/Å, in r²SCAN at one k-point, at VASP's volume and with spin treated as in VASP. No atom moved by more than 0.06 Å. Our DFT code then relaxed the atoms again under each of six strains, at ±1%. A cell gives no moduli if an atom then moves by over 0.15 Å. One k-point is coarse for a metal, so a finer mesh could move the moduli either way. The moduli are Voigt's averages, an upper bound. Neighbours are counted within the mean of their solid-angle shells, and their means are over the atoms. The mean bond length averages each kind of bond's median. The formation energy is from the elements' crystals and molecules, whose runs had their own cutoff and k-meshes, with no correction.", "check_against_measurements": {"summary": "Against measurements on amorphous metals, this method's mean error, and its root-mean-square error in a change, were: density 3% high and 9% (31 cases); Young's modulus 9% low and 17% (58 cases, and 2 with no value). Over amorphous materials of all sorts, they were 1% high and 2% for 50 bond lengths, and 1% high and 13% for 53 coordination numbers. No formation energy or thermal conductivity was compared. Magnetisations were compared almost only for alloys rich in Fe, Co and Ni. The spins start parallel, so a dilute alloy can keep a moment here and really be no ferromagnet, as Co₄₅Y₅₅ did, with 0.12 T. Moduli for which DFT relaxed the atoms under strain, as here, weren't compared with measurements. In those that were, a learned potential proposed how the atoms shift, which relaxes them less fully, and so gives stiffer values. So this record's method is probably further below measured moduli, on average, than that comparison shows.", "properties": {"density": {"bar": "missed, with an error in a change of 9%, against a bar of 5.5% and 80% for predicting no change", "least_change_taken_as_resolved": "10%"}, "Young's modulus": {"bar": "unchecked", "least_change_taken_as_resolved": "22%"}}}, "atoms_in_the_cell": {"Cu": 60, "Zr": 42}, "density_g_per_cm3": 7.6, "youngs_modulus_gpa": 62.947, "mean_coordination": 12.039, "mean_bond_length_angstrom": 2.848, "formation_energy_ev_per_atom": -0.056, "bulk_modulus_gpa": 123.758, "shear_modulus_gpa": 22.239, "failures": [], "structure_from_the_learned_potential": {"cubic_cell_side_angstrom": 11.855, "positions_angstrom": {"Cu": [[11.775, 2.183, 6.532], [0.703, 7.27, 8.113], [0.331, 2.504, 9.093], [5.32, 1.982, 7.171], [10.3, 6.47, 9.122], [11.757, 4.729, 10.258], [4.514, 11.777, 8.626], [4.723, 10.657, 6.305], [4.105, 2.771, 5.148], [6.883, 7.801, 2.859], [7.758, 5.525, 3.185], [0.176, 11.616, 6.916], [8.889, 3.265, 3.38], [9.969, 4.979, 2.136], [6.641, 11.036, 10.229], [6.818, 3.756, 10.924], [1.659, 1.735, 4.927], [0.6, 6.771, 5.494], [8.153, 5.63, 9.858], [4.376, 6.654, 0.043], [2.073, 8.08, 0.834], [4.736, 5.223, 5.789], [8.956, 2.984, 0.689], [10.484, 7.51, 6.771], [2.008, 5.546, 11.569], [6.852, 3.636, 1.796], [5.68, 8.603, 11.3], [7.878, 2.524, 7.385], [7.226, 5.781, 5.709], [1.979, 3.118, 10.866], [0.038, 0.052, 9.418], [0.022, 1.393, 11.414], [2.965, 6.034, 1.845], [9.719, 5.436, 11.662], [0.916, 1.415, 2.535], [4.374, 5.033, 10.025], [0.091, 9.072, 2.027], [1.549, 8.762, 4.045], [6.031, 6.778, 9.82], [9.572, 3.294, 5.895], [3.77, 9.528, 4.34], [3.072, 6.768, 4.212], [10.265, 9.621, 0.29], [5.955, 0.864, 4.984], [10.307, 1.531, 2.202], [8.347, 8.077, 4.879], [10.899, 8.394, 4.281], [3.936, 3.867, 7.615], [7.021, 9.505, 6.569], [4.942, 11.294, 1.932], [8.393, 10.141, 8.688], [11.578, 11.551, 1.378], [7.396, 1.605, 9.62], [5.017, 2.2, 2.747], [2.276, 10.807, 5.869], [2.344, 10.445, 2.088], [4.445, 6.45, 7.937], [2.244, 0.753, 10.044], [8.847, 4.957, 7.482], [0.392, 9.216, 6.351]], "Zr": [[5.172, 5.368, 3.163], [9.305, 0.094, 11.219], [0.583, 6.381, 2.827], [9.501, 3.307, 9.912], [7.589, 0.984, 2.468], [2.827, 1.142, 0.795], [4.405, 8.484, 2.055], [11.537, 3.349, 4.048], [9.44, 7.563, 1.995], [7.193, 10.042, 1.013], [2.552, 3.545, 2.957], [9.603, 10.111, 6.104], [11.637, 7.205, 11.331], [2.791, 8.041, 6.594], [0.954, 10.218, 11.428], [6.792, 3.296, 5.009], [0.267, 11.217, 4.193], [0.053, 3.75, 0.874], [9.168, 0.873, 4.954], [2.53, 1.562, 7.365], [9.916, 0.9, 8.016], [8.057, 7.472, 7.791], [2.112, 4.601, 5.709], [5.561, 7.721, 5.337], [4.019, 10.64, 11.182], [6.963, 0.051, 7.414], [6.369, 4.52, 8.211], [11.412, 4.707, 7.326], [2.809, 7.836, 10.035], [2.16, 10.365, 8.52], [4.278, 3.946, 0.556], [8.466, 8.37, 10.746], [10.952, 9.349, 8.931], [3.589, 0.306, 3.98], [4.526, 2.234, 9.867], [9.541, 10.501, 2.852], [2.063, 5.01, 8.864], [7.025, 6.087, 0.508], [6.154, 1.295, 0.186], [6.674, 10.316, 4.081], [5.295, 9.074, 8.579], [9.78, 5.805, 4.793]]}}, "structure_relaxed_by_dft": {"cubic_cell_side_angstrom": 11.865, "positions_angstrom": {"Cu": [[11.85, 2.207, 6.534], [0.695, 7.249, 8.15], [0.328, 2.532, 9.119], [5.327, 2.009, 7.227], [10.329, 6.468, 9.126], [11.77, 4.737, 10.293], [4.574, 11.861, 8.815], [4.675, 10.765, 6.464], [4.083, 2.725, 5.14], [6.927, 7.866, 2.862], [7.801, 5.553, 3.169], [0.119, 11.628, 6.818], [8.941, 3.293, 3.323], [10.024, 5.026, 2.132], [6.653, 11.026, 10.265], [6.763, 3.86, 10.927], [1.669, 1.607, 4.916], [0.619, 6.752, 5.469], [8.197, 5.617, 9.851], [4.351, 6.734, 0.114], [2.068, 8.108, 0.836], [4.711, 5.228, 5.803], [8.946, 2.987, 0.72], [10.541, 7.528, 6.758], [1.95, 5.54, 11.694], [6.844, 3.665, 1.815], [5.683, 8.575, 11.342], [7.838, 2.532, 7.193], [7.271, 5.708, 5.704], [1.925, 3.105, 10.929], [0.061, 0.058, 9.289], [0.043, 1.283, 11.378], [3.0, 6.079, 1.909], [9.717, 5.433, 11.678], [0.929, 1.341, 2.505], [4.423, 5.156, 10.109], [0.068, 9.064, 2.006], [1.611, 8.722, 3.962], [6.118, 6.794, 9.83], [9.594, 3.336, 5.833], [3.809, 9.498, 4.54], [3.048, 6.682, 4.278], [10.216, 9.651, 0.304], [5.91, 0.855, 5.069], [10.296, 1.502, 2.253], [8.373, 8.093, 4.889], [10.941, 8.422, 4.3], [3.905, 3.881, 7.598], [7.012, 9.52, 6.578], [5.047, 11.396, 1.865], [8.405, 10.121, 8.711], [11.483, 11.535, 1.383], [7.267, 1.767, 9.484], [5.041, 2.188, 2.737], [2.264, 10.841, 5.866], [2.288, 10.46, 2.027], [4.478, 6.476, 7.988], [2.244, 0.733, 10.052], [8.866, 4.921, 7.492], [0.43, 9.21, 6.323]], "Zr": [[5.171, 5.413, 3.201], [9.312, 0.077, 11.054], [0.591, 6.329, 2.785], [9.481, 3.266, 9.938], [7.575, 0.98, 2.412], [2.872, 1.122, 0.764], [4.353, 8.586, 2.184], [11.583, 3.265, 4.035], [9.526, 7.616, 2.025], [7.231, 10.045, 0.964], [2.547, 3.54, 2.96], [9.615, 10.117, 6.173], [11.595, 7.231, 11.355], [2.766, 7.948, 6.615], [0.902, 10.28, 11.423], [6.758, 3.265, 4.814], [0.289, 11.107, 4.109], [11.854, 3.618, 0.877], [9.135, 0.892, 4.942], [2.576, 1.52, 7.352], [9.882, 1.023, 7.948], [8.122, 7.461, 7.789], [2.051, 4.515, 5.741], [5.629, 7.686, 5.386], [4.028, 10.573, 11.235], [6.962, 0.045, 7.485], [6.366, 4.513, 8.178], [11.417, 4.668, 7.35], [2.732, 7.893, 10.062], [2.238, 10.382, 8.5], [4.304, 3.925, 0.628], [8.495, 8.335, 10.725], [10.984, 9.381, 8.939], [3.611, 0.256, 3.887], [4.442, 2.4, 9.904], [9.457, 10.487, 2.94], [2.1, 5.034, 8.94], [7.072, 6.126, 0.528], [6.239, 1.373, 0.078], [6.607, 10.35, 4.066], [5.311, 9.061, 8.63], [9.83, 5.832, 4.809]]}}, "run_times": ["tight r²SCAN relaxation in our DFT code, 6 runs (98 to 102 atoms): 40 to 107 s each on 16 vCPUs (AMD EPYC, Intel Xeon).", "r²SCAN relaxations in our DFT code at a strain of each sign, 22 runs (98 to 102 atoms): 65 to 241 s each on 16 vCPUs (AMD EPYC, Intel Xeon)."]}